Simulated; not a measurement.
{"formula": "Cs3Ce2PuTe6", "space_group": "C2/m", "property": "electric field gradients and quadrupole couplings", "method": {"name": "r²SCAN+rVV10", "program": "dft", "known_error": "In our tests on 74 crystals, none a known magnet or with a U, 83 quadrupole couplings lay typically 10% from the measured ones, but small ones can be far off, and in four salts with nearly degenerate d orbitals Fe's Mössbauer splittings were mostly 1.6 to 3 times too large."}, "notes": ["The gradients are for atoms at rest. Vzz is the tensor's principal value of largest size. A coupling is the size of eQVzz/h, for the isotope's tabulated quadrupole moment Q (Stone, IAEA, INDC(NDS)-0833, 2021). A site's number counts its element's sites in the structure's order.", "Spin–orbit coupling is left out, which can move the gradients at and beside Ce, Pu and Te. In our tests it moved some heavy elements' by next to nothing, and Bi's in Bi₂Se₃ by over half.", "The gradients are those of the magnetic state, whose order, uneven filling of the orbitals or slight distortion can give a site a gradient or an asymmetry that the structure's symmetry forbids. Where it makes a site's atoms differ, the largest is given. An NQR line leaves out the hyperfine field of that order, which would split it.", "The remaining notes are on the crystal's structure and ground state.", "r²SCAN leaves the 4f electron of trivalent Ce at the Fermi level, which can make an insulator a metal. A partly filled 4f shell has several states in r²SCAN, and a calculation can end in one that is up to 0.1 eV per atom above the lowest.", "A partly filled 5f shell has several states in r²SCAN, and a calculation can end in one that is up to 0.1 eV per atom above the lowest, with another gap and another ranking of the magnetic orders.", "Beside the open 4f shell of trivalent Ce, Eu or Yb, the gap in r²SCAN+rVV10 usually opens at the 4f levels, and was 4 to 8 times too narrow in our tests on five oxides.", "r²SCAN+rVV10 can choose the wrong magnetic order, or give one to a crystal that really has none."], "caution": "Some of these results are doubtful; see the notes after them.", "values": {"sites": {"Cs1": {"Vzz_1e21_V_per_m2": -8.83, "asymmetry": 0.0, "Vzz_axis": "at 44° to its shortest bond (to Te)", "isotope": "133Cs", "quadrupole_coupling_size_MHz": 0.732, "highest_NQR_line_MHz": 0.157}, "Cs2": {"Vzz_1e21_V_per_m2": -8.73, "asymmetry": 0.01, "Vzz_axis": "at 44° to its shortest bond (to Te)", "isotope": "133Cs", "quadrupole_coupling_size_MHz": 0.724, "highest_NQR_line_MHz": 0.155}, "Ce": {"Vzz_1e21_V_per_m2": null}, "Pu": {"Vzz_1e21_V_per_m2": null}, "Te1": {"Vzz_1e21_V_per_m2": -0.94, "asymmetry": 0.82}, "Te2": {"Vzz_1e21_V_per_m2": 1.8, "asymmetry": 0.23}}}, "structure": {"cell": {"a": 8.1, "b": 13.986, "c": 9.234, "beta": 106.99}, "sites": [["Cs", "2a", 0, 0, 0], ["Cs", "4g", 0, 0.3316, 0], ["Ce", "4h", 0, 0.1664, 0.5], ["Pu", "2d", 0, 0.5, 0.5], ["Te", "4i", 0.2358, 0, 0.6963], ["Te", "8j", 0.2299, 0.3354, 0.6951]], "relaxed_in": "r²SCAN+rVV10", "starting_structure": "a calculated one from the Alexandria database"}, "ground_state": {"method": "r²SCAN+rVV10", "program": "dft", "energy_above_hull_meV_per_atom": 0, "magnetic_order": "ferromagnetic", "kind_of_order_is_decided_in_this_method": false}, "notes_on_the_results": {"notes": ["In 10²¹ V/m², Vzz comes out as +1.82 (asymmetry 0.06) at Ce and +7.22 (asymmetry 0.62) at Pu. That isn't given as a value, since the f shell may be partly filled, and this calculation can't be relied on for which of its orbitals are filled.", "Where the asymmetry is near 1, Vzz's sign and axis say little.", "The remaining notes are on the crystal's structure and ground state.", "The ground state's moments on plutonium are the spins alone, without the orbital moments that spin–orbit coupling brings. The real moments on plutonium, and their order, may be quite different, or they may vanish.", "The magnetic order is undecided, since the lowest states are too close to rank with confidence.", "The magnetic order is in doubt, since the runs that ranked the orders may have filled the orbitals differently."]}, "run_times": {"this_property": ["r²SCAN+rVV10 relaxation, with its SCF unconverged, 8 runs (spin-polarised): from 6.3 min (12 atoms, 100 k-points) to 27 min (24 atoms, 48 k-points) on 16 vCPUs, summing to 1.9 h.", "r²SCAN+rVV10 relaxation, 9 runs (spin-polarised): from 13 min (12 atoms, 100 k-points, 4 steps) to 71 min (24 atoms, 24 k-points, 5 steps) on 32 vCPUs (Intel Xeon), summing to 6.4 h.", "r²SCAN+rVV10 relaxation, 3 runs (12 atoms, spin-polarised): from 3.4 min (36 k-points, 4 steps) to 6.5 min (100 k-points, 5 steps) on 16 vCPUs (Intel Xeon), summing to 14 min.", "r²SCAN+rVV10 single point, 18 runs (spin-polarised, light settings): from 98 s (12 atoms, 45 k-points) to 27 min (24 atoms, 32 k-points) on 16 vCPUs, summing to 2.9 h.", "r²SCAN+rVV10 single point, 2 runs (24 atoms, 48 k-points, spin-polarised): 29 min each on 32 vCPUs (Intel Xeon).", "r²SCAN+rVV10 single point, with its SCF unconverged, 2 runs (24 atoms, spin-polarised): 6.0 min (32 k-points, light settings) and 22 min (48 k-points) on 16 vCPUs (Intel Xeon).", "r²SCAN+rVV10 single point with electric field gradients, with its SCF unconverged (24 atoms, 48 k-points, spin-polarised): 23 min on 16 vCPUs (Intel Xeon).", "r²SCAN+rVV10 single point with electric field gradients (24 atoms, 48 k-points, spin-polarised): 26 min on 32 vCPUs (Intel Xeon).", "Together these used 344 vCPU-hours."]}}